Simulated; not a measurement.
{"series": "Loss of OH from Zr(OH)2Z2 as a radical, in the gas", "what_changes": "the ligand Z, which stays", "about": "These values are gathered from the members' own records, and the series may have further members that aren't given here. A pair of members is compared in the methods that have both. The methods disagree on it if two put it in opposite orders, each by more than any stated margin, and it's otherwise too close to tell if one is within that margin. Signs are counted likewise. A percentage is null where the mean size is within the margin. Agreement between methods doesn't show that they're right.", "quantities": [{"quantity": "the reaction's enthalpy at 298 K, in kJ/mol", "methods_and_checks": ["Single points, in Gaussian bases, on PBE0-D3(BJ) structures, with shared vibrational and spin–orbit terms. CCSD(T) is in a triple-zeta basis, with MP2's correction to quadruple zeta. A member may never have been made. The check that follows covers only the members that are marked as within it. On 30 measured transition metals' bond enthalpies (nearly all to F, Cl or methyl, and none of them to Zr or Hf), ωB97M-V is off by a mean of 18 kJ/mol (4.8%), and passes the marks that were set beforehand."], "members": [{"member": "ZrCp2(OH)2 (Z = Cp)", "ωB97M-V": 440.6, "PBE0-D3(BJ)": 425.4, "r²SCAN-D4": 434.9, "ωB97M(2)": 444.7, "CCSD(T)": 441.4}, {"member": "ZrF2(OH)2 (Z = F)", "ωB97M-V": 533.3, "PBE0-D3(BJ)": 518.5, "r²SCAN-D4": 520.6, "ωB97M(2)": 532.8, "CCSD(T)": 533.7}, {"member": "ZrCl2(OH)2 (Z = Cl)", "ωB97M-V": 523.2, "PBE0-D3(BJ)": 510.7, "r²SCAN-D4": 514.3, "ωB97M(2)": 524.3, "CCSD(T)": 522.9}, {"member": "Zr(NMe2)2(OH)2 (Z = NMe2, dimethylamido)", "ωB97M-V": 526.9, "PBE0-D3(BJ)": 505.5, "r²SCAN-D4": 505.4, "ωB97M(2)": 524.2, "CCSD(T)": 521.1}], "agreement": {"margin": 4.0, "all methods": {"on_each_member's_sign": {"agree": 4, "disagree": 0}, "on_each_pair's_order": {"agree": 5, "disagree": 0, "too_close_to_tell": 1}}, "PBE0-D3(BJ) against ωB97M-V": {"on_each_member's_sign": {"agree": 4, "disagree": 0}, "on_each_pair's_order": {"agree": 5, "disagree": 0, "too_close_to_tell": 1}, "mean_difference": -16.0, "mean_absolute_difference_as_percent_of_the_mean_size": 3.2, "mean_absolute_difference_in_changes_between_members_as_percent_of_their_mean_size": 9.6}, "r²SCAN-D4 against ωB97M-V": {"on_each_member's_sign": {"agree": 4, "disagree": 0}, "on_each_pair's_order": {"agree": 5, "disagree": 0, "too_close_to_tell": 1}, "mean_difference": -12.2, "mean_absolute_difference_as_percent_of_the_mean_size": 2.4, "mean_absolute_difference_in_changes_between_members_as_percent_of_their_mean_size": 18.2}, "ωB97M(2) against ωB97M-V": {"on_each_member's_sign": {"agree": 4, "disagree": 0}, "on_each_pair's_order": {"agree": 5, "disagree": 0, "too_close_to_tell": 1}, "mean_difference": 0.5, "mean_absolute_difference_as_percent_of_the_mean_size": 0.4, "mean_absolute_difference_in_changes_between_members_as_percent_of_their_mean_size": 7.8}, "CCSD(T) against ωB97M-V": {"on_each_member's_sign": {"agree": 4, "disagree": 0}, "on_each_pair's_order": {"agree": 5, "disagree": 0, "too_close_to_tell": 1}, "mean_difference": -1.22, "mean_absolute_difference_as_percent_of_the_mean_size": 0.4, "mean_absolute_difference_in_changes_between_members_as_percent_of_their_mean_size": 7.3}}}, {"quantity": "the length of the bond that breaks, in Å", "methods_and_checks": ["Relaxed in PBE0-D3(BJ), in the DFT code. On 33 measured gas-phase bond lengths, PBE0-D3(BJ) is off by a mean of 0.009 Å (0.5%), and passes the marks that were set beforehand."], "members": [{"member": "ZrCp2(OH)2 (Z = Cp)", "PBE0-D3(BJ)": 1.99}, {"member": "ZrF2(OH)2 (Z = F)", "PBE0-D3(BJ)": 1.908}, {"member": "ZrCl2(OH)2 (Z = Cl)", "PBE0-D3(BJ)": 1.891}, {"member": "Zr(NMe2)2(OH)2 (Z = NMe2, dimethylamido)", "PBE0-D3(BJ)": 1.946}]}]}